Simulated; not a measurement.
{"formula": "CaCu2O2", "space_group": "I4_1/amd", "property": "shifts of the vibrations at Γ with pressure", "method": {"name": "harmonic modes at Γ, from force constants by perturbation theory in r²SCAN, in cells with 2% less and more volume, with the shape and atoms relaxed", "program": "The DFT code, with our own scripts for the modes and their slopes", "known_error": "In our tests on 14 insulators without moments, half of 62 measured slopes, all under 10 cm⁻¹ per GPa, were met within 0.4, and nine in ten within 1.1."}, "notes": ["A Grüneisen parameter is −d ln ν/d ln V, and a slope is that times the frequency over the bulk modulus, both at zero pressure and 0 K.", "In our tests, two codes' Grüneisen parameters differed by up to 0.15 for lines above 170 cm⁻¹, and mostly by up to 0.4 for those from 90 to 150, and none under 90 was compared. For a line near 90 cm⁻¹ that pressure softens fast, they were −5.9 and −4.4.", "Polar modes are taken at their transverse frequencies.", "Wavevectors q are in the reciprocal axes of the conventional cell.", "The remaining notes are on the crystal's structure and ground state.", "r²SCAN binds monovalent Cu in oxides too weakly against divalent Cu and the metal, by about 0.1 eV for each Cu atom in our test against measurement. So it makes Cu₂O unstable against CuO and Cu, though the real one is stable.", "r²SCAN puts Cu's and Ag's filled d levels too high, so such a compound's gap is typically 0.8 to 1.5 eV too narrow, and can close."], "caution": "Some of these results are doubtful; see the notes after them.", "structure": {"origin_choice": 2, "cell": {"a": 5.247, "c": 9.484}, "sites": [["Ca", "4a", 0, 0.75, 0.125], ["Cu", "8d", 0, 0, 0.5], ["O", "8e", 0, 0.25, 0.1141]], "relaxed_in": "r²SCAN", "starting_structure": "a calculated one from the Materials Project"}, "values": {"highest_mode_slope_cm-1_per_GPa": 5.2, "highest_mode_gruneisen_parameter": 0.65, "least_gruneisen_parameter_of_modes_from_50_cm-1": -1.3, "modes": [{"frequency_cm-1": 57, "symmetry": "Eu", "allowed_in": "infrared", "gruneisen_parameter": -1.3, "slope_cm-1_per_GPa": -0.9, "kinetic_energy_and_motion": "Cu 85%"}, {"frequency_cm-1": 82, "symmetry": "Eg", "allowed_in": "Raman", "gruneisen_parameter": 24.0, "slope_cm-1_per_GPa": 25.2, "kinetic_energy_and_motion": "O 69%, Ca 31%"}, {"frequency_cm-1": 99, "symmetry": "B2u", "allowed_in": "neither Raman nor infrared", "gruneisen_parameter": 2.3, "slope_cm-1_per_GPa": 2.9, "kinetic_energy_and_motion": "Cu 98%"}, {"frequency_cm-1": 110, "symmetry": "Eu", "allowed_in": "infrared", "gruneisen_parameter": 6.7, "slope_cm-1_per_GPa": 9.5, "kinetic_energy_and_motion": "Cu 49%, O 37%"}, {"frequency_cm-1": 121, "symmetry": "Eu", "allowed_in": "infrared", "gruneisen_parameter": 3.2, "slope_cm-1_per_GPa": 4.9, "kinetic_energy_and_motion": "Ca 44%, Cu 38%, O 18%"}, {"frequency_cm-1": 135, "symmetry": "A1u", "allowed_in": "neither Raman nor infrared", "gruneisen_parameter": 0.6, "slope_cm-1_per_GPa": 1.0, "kinetic_energy_and_motion": "Cu 100%"}, {"frequency_cm-1": 138, "symmetry": "B1u", "allowed_in": "neither Raman nor infrared", "gruneisen_parameter": 0.1, "slope_cm-1_per_GPa": 0.2, "kinetic_energy_and_motion": "Cu 100%"}, {"frequency_cm-1": 149, "symmetry": "A2u", "allowed_in": "infrared", "gruneisen_parameter": 1.0, "slope_cm-1_per_GPa": 1.9, "kinetic_energy_and_motion": "Cu 75%, Ca 20%"}, {"frequency_cm-1": 186, "symmetry": "Eg", "allowed_in": "Raman", "gruneisen_parameter": 0.27, "slope_cm-1_per_GPa": 0.6, "kinetic_energy_and_motion": "Ca 69%, O 31%"}, {"frequency_cm-1": 216, "symmetry": "B2u", "allowed_in": "neither Raman nor infrared", "gruneisen_parameter": 0.82, "slope_cm-1_per_GPa": 2.3, "kinetic_energy_and_motion": "Cu 80%, O 20%"}, {"frequency_cm-1": 219, "symmetry": "Eu", "allowed_in": "infrared", "gruneisen_parameter": 0.53, "slope_cm-1_per_GPa": 1.5, "kinetic_energy_and_motion": "O 58%, Cu 34%"}, {"frequency_cm-1": 283, "symmetry": "B1g", "allowed_in": "Raman", "gruneisen_parameter": 0.91, "slope_cm-1_per_GPa": 3.3, "kinetic_energy_and_motion": "Ca 98%"}, {"frequency_cm-1": 287, "symmetry": "A2u", "allowed_in": "infrared", "gruneisen_parameter": 0.88, "slope_cm-1_per_GPa": 3.2, "kinetic_energy_and_motion": "Ca 58%, Cu 37%"}, {"frequency_cm-1": 485, "symmetry": "Eg", "allowed_in": "Raman", "gruneisen_parameter": -0.25, "slope_cm-1_per_GPa": -1.6, "kinetic_energy_and_motion": "O 100%; stretches Cu–O"}, {"frequency_cm-1": 565, "symmetry": "A1g", "allowed_in": "Raman", "gruneisen_parameter": 0.68, "slope_cm-1_per_GPa": 4.9, "kinetic_energy_and_motion": "O 100%; stretches Cu–O"}, {"frequency_cm-1": 572, "symmetry": "B1g", "allowed_in": "Raman", "gruneisen_parameter": 0.87, "slope_cm-1_per_GPa": 6.4, "kinetic_energy_and_motion": "O 98%; stretches Cu–O"}, {"frequency_cm-1": 572, "symmetry": "Eu", "allowed_in": "infrared", "gruneisen_parameter": 0.04, "slope_cm-1_per_GPa": 0.3, "kinetic_energy_and_motion": "O 71%, Cu 29%; stretches Cu–O"}, {"frequency_cm-1": 613, "symmetry": "A2u", "allowed_in": "infrared", "gruneisen_parameter": 0.69, "slope_cm-1_per_GPa": 5.4, "kinetic_energy_and_motion": "O 73%, Cu 25%; stretches Cu–O"}, {"frequency_cm-1": 630, "symmetry": "B2u", "allowed_in": "neither Raman nor infrared", "gruneisen_parameter": 0.65, "slope_cm-1_per_GPa": 5.2, "kinetic_energy_and_motion": "O 78%, Cu 22%; stretches Cu–O"}], "bulk_modulus_GPa": 78, "percent_change_of_axes_for_1_percent_of_volume": {"a": 0.54, "c": -0.08}}, "ground_state": {"method": "r²SCAN", "program": "dft", "energy_above_hull_meV_per_atom": 71, "magnetic_order": "none"}, "notes_on_the_results": {"notes": ["Its harmonic spectrum, by frozen waves, has a mode of 76i cm⁻¹ at the zone-boundary point q = (0, 0, 1), so the crystal may distort at 0 K, and all of this is for the undistorted structure."]}, "run_times": {"this_property": ["r²SCAN relaxation in a fixed cell, 5 runs (10 atoms, 288 k-points): from 9 s (1 step) to 15 s (3 steps) on 4 vCPUs (AMD EPYC), summing to 60 s.", "r²SCAN DFPT Γ-point phonons with their ground state, 3 runs (10 atoms, 5×5×5 k-mesh): 14 to 27 s each on 16 vCPUs, summing to 65 s.", "Together these used 21 vCPU-minutes."]}}